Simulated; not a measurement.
{"formula": "TiW3", "space_group": "Immm", "property": "Raman spectrum", "method": {"name": "harmonic modes at Γ, from force constants by perturbation theory in r²SCAN", "program": "The DFT code, with our own scripts for the modes and their symmetries", "known_error": "In our tests on 8 metals, half of 23 measured Raman lines were met within 2.1%, but three were 13 to 15% off."}, "notes": ["The lines' areas aren't calculated.", "The k-points can move a metal's low modes far: in our tests a denser mesh raised one by half in one metal, and made a large imaginary one real in another.", "The values leave out spin–orbit coupling."], "caution": "Some of these results are doubtful; see the notes after them.", "values": {"lines_allowed_by_symmetry": 3, "strongest_line_cm-1": null, "strongest_line_percent_of_area": null, "strongest_line_efficiency_1e-9_per_cm_per_sr": null, "total_efficiency_1e-9_per_cm_per_sr": null, "lines": [{"frequency_cm-1": 170, "symmetry": "B2g", "kinetic_energy_and_motion": "W 100%"}, {"frequency_cm-1": 172, "symmetry": "Ag", "kinetic_energy_and_motion": "W 100%"}, {"frequency_cm-1": 198, "symmetry": "B3g", "kinetic_energy_and_motion": "W 100%"}], "optical_modes_by_where_symmetry_allows_them": {"Raman": "Ag + B2g + B3g", "infrared": "2B1u + 2B2u + 2B3u"}}, "structure": {"cell": {"a": 3.159, "b": 4.448, "c": 9.016}, "sites": [["Ti", "2a", 0, 0, 0], ["W", "2c", 0.5, 0.5, 0], ["W", "4j", 0.5, 0, 0.2562]], "relaxed_in": "r²SCAN", "starting_structure": "a calculated one, made by putting other elements into a structure from the Materials Project or the Crystallography Open Database and relaxing it with the learned potential PET-OMat"}, "ground_state": {"method": "r²SCAN", "program": "dft", "energy_above_hull_meV_per_atom": 23, "magnetic_order": "none"}, "notes_on_the_results": {"notes": ["In r²SCAN the crystal has no gap, so any laser would be in resonance.", "A separate calculation of its harmonic spectrum, by frozen waves, found no imaginary mode at its own wavevectors."]}, "run_times": {"this_property": ["r²SCAN DFPT Γ-point phonons with their ground state (4 atoms, 3,456 k-points): 6.8 min on 16 vCPUs (AMD EPYC)."]}}